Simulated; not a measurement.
{"formula": "RbNaZrCl6", "space_group": "P-31c", "property": "electric field gradients and quadrupole couplings", "method": {"name": "r²SCAN+rVV10", "program": "dft", "known_error": "In our tests on 74 crystals, 83 quadrupole couplings of various elements lay typically 10% from the measured ones, and within 25% four times in five, though small ones can be far off."}, "notes": ["The gradients are for atoms at rest. Vzz is the tensor's principal value of largest size. A coupling is the size of eQVzz/h, for the isotope's tabulated quadrupole moment Q (Stone, IAEA, INDC(NDS)-0833, 2021).", "The remaining notes are on the crystal's structure and ground state.", "The gap of a halide in r²SCAN+rVV10 is typically 25 to 35% too narrow, by our tests."], "structure": {"cell": {"a": 6.917, "c": 13.5}, "sites": [["Rb", "2b", 0, 0, 0], ["Na", "2c", "1/3", "2/3", 0.25], ["Zr", "2d", "2/3", "1/3", 0.25], ["Cl", "12i", 0.0305, 0.3887, 0.643]], "relaxed_in": "r²SCAN+rVV10", "starting_structure": "a calculated one from the Alexandria database"}, "values": {"sites": {"Rb": {"Vzz_1e21_V_per_m2": -0.75, "asymmetry": 0.0, "isotope": "87Rb", "quadrupole_coupling_size_MHz": 2.43, "highest_NQR_line_MHz": 1.21}, "Na": {"Vzz_1e21_V_per_m2": 0.19, "asymmetry": 0.0, "isotope": "23Na", "quadrupole_coupling_size_MHz": 0.478, "highest_NQR_line_MHz": 0.239}, "Zr": {"Vzz_1e21_V_per_m2": -0.72, "asymmetry": 0.0, "isotope": "91Zr", "quadrupole_coupling_size_MHz": 3.06, "highest_NQR_line_MHz": 0.918}, "Cl": {"Vzz_1e21_V_per_m2": 5.94, "asymmetry": 0.11, "Vzz_axis": "towards a neighbouring Zr", "isotope": "35Cl", "quadrupole_coupling_size_MHz": 11.7, "highest_NQR_line_MHz": 5.88}}}, "ground_state": {"method": "r²SCAN+rVV10", "program": "dft", "energy_above_hull_meV_per_atom": 34, "magnetic_order": "none"}, "notes_on_the_results": {"notes": ["Among the atoms of Cl, Vzz lies along 6 different directions.", "By Löwdin's projections, Cl's p orbital along the axis of Vzz holds 1.77 electrons, and the two across it 1.88 each on average. These counts move charge from anions to cations, so they compare only between sites with like neighbours, and to about 0.03 electron. In our tests an imbalance of under 0.2 electron followed the gradient poorly."]}, "run_times": {"this_property": ["r²SCAN+rVV10 single point with electric field gradients (18 atoms, 75 k-points): 32 s on 4 vCPUs (Intel Xeon).", "r²SCAN+rVV10 single point (18 atoms, 75 k-points): 1.7 min on 4 vCPUs (Intel Xeon).", "Together these used 8.8 vCPU-minutes."]}}